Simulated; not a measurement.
{"formula": "Lu2Te5O13", "space_group": "P-1", "property": "spin–orbit splittings at the band edges", "method": {"name": "r²SCAN with spin–orbit coupling", "program": "dft", "known_error": "In our tests on 11 semiconductors with no atom heavier than tellurium, r²SCAN's split-off energies were typically 5% under the measured ones (in Carrier and Wei, arXiv:cond-mat/0403409), while its gaps are usually too narrow, and its spin splittings have had only one test against measurement (Sakano et al., arXiv:1205.3005)."}, "notes": ["The bands, and so the gap, were made self-consistent with spin–orbit coupling, with no atom moved.", "The crystal has an inversion, which with time reversal keeps every level twofold, so no band's spins are split.", "r²SCAN puts lutetium's filled 4f level too high, so it may form the valence top here or mix into it, where a real crystal's doesn't.", "Coordinates of k are in the reciprocal axes of the conventional cell.", "The remaining notes are on the crystal's structure and ground state.", "The gap in r²SCAN+rVV10 is typically 20 to 30% too narrow, by our tests."], "structure": {"cell": {"a": 6.829, "b": 8.556, "c": 10.418, "alpha": 88.34, "beta": 86.54, "gamma": 74.73}, "sites": [["Lu", "2i", 0.0001, 0.2603, 0.2614], ["Lu", "2i", 0.449, 0.47, 0.3193], ["Te", "2i", 0.1277, 0.3493, 0.6038], ["Te", "2i", 0.1579, 0.8042, 0.1354], ["Te", "2i", 0.2717, 0.3964, 0.9809], ["Te", "2i", 0.2913, 0.8802, 0.4706], ["Te", "2i", 0.4371, 0.9054, 0.8025], ["O", "2i", 0.0403, 0.3517, 0.0648], ["O", "2i", 0.0569, 0.821, 0.5363], ["O", "2i", 0.0631, 0.2694, 0.78], ["O", "2i", 0.0636, 0.0168, 0.193], ["O", "2i", 0.1286, 0.4931, 0.3989], ["O", "2i", 0.2325, 0.5012, 0.6837], ["O", "2i", 0.3135, 0.7354, 0.7905], ["O", "2i", 0.3266, 0.2255, 0.2788], ["O", "2i", 0.3375, 0.7374, 0.2685], ["O", "2i", 0.3362, 0.5129, 0.1156], ["O", "2i", 0.3446, 0.985, 0.6226], ["O", "2i", 0.4577, 0.1916, 0.0177], ["O", "2i", 0.4683, 0.6716, 0.4986]], "relaxed_in": "r²SCAN+rVV10", "starting_structure": "a measured one from the Crystallography Open Database"}, "values": {"r²SCAN_gap_without_the_coupling_eV": 3.36, "r²SCAN_gap_with_the_coupling_eV": 3.31, "valence_top_at": "near k = (0.38, −0.06, 0.15)", "conduction_bottom_at": "zone-boundary point k = (0, 0.5, 0.5)", "valence_spin_splitting_meV": 0, "valence_spin_splitting_coefficient_α_eV_Å": 0, "conduction_spin_splitting_meV": 0, "conduction_spin_splitting_coefficient_α_eV_Å": 0}, "ground_state": {"method": "r²SCAN+rVV10", "program": "dft", "energy_above_hull_meV_per_atom": 1, "magnetic_order": "none"}, "notes_on_the_results": {"notes": ["Without the coupling, neither edge is a threefold level that lies clear of the other bands, so no split-off energy is given."]}, "run_times": {"this_property": ["r²SCAN single point, 2 runs (40 atoms): 13 s (18 k-points) and 31 s (72 k-points) on 16 vCPUs (AMD EPYC).", "r²SCAN single point with band energies, 3 runs (40 atoms, 18 k-points): from 13 s (bands at 15 k-points) to 36 s (bands at 74 k-points) on 16 vCPUs (AMD EPYC), summing to 73 s.", "r²SCAN+SOC single point with band energies (40 atoms, 18 k-points, with a search for the band edges over many further k-points): 51 s on 16 vCPUs (AMD EPYC).", "Together these used 45 vCPU-minutes."]}}